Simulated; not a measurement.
{"formula": "VCr2Ga", "space_group": "Ama2", "property": "magnetocrystalline anisotropy and orbital moments", "method": {"name": "r²SCAN with spin–orbit coupling, in the projected form, by second variation, summed by tetrahedra, without the spins' canting", "program": "dft", "known_error": "On 20 ferromagnetic metals in our tests, given their measured structures and orders, it had the measured easy direction for 16 and the anisotropy constant within a factor of two for 10, but another order can reverse its sign. r²SCAN has no unique form for spins that can tilt. On 60 random magnets with small cells, in the DFT code but with smearing, older PAW data and coarser k-meshes, the spin–orbit part in its multicollinear form, which we trust less, differed from the projected form's by a median of 21%, and had the other sign for 6."}, "notes": ["The anisotropy is for 0 K, and includes the dipolar energy. We haven't tested the orbital moments against measurements.", "The remaining notes are on the crystal's structure and ground state.", "r²SCAN puts the magnetic metals Cr, Fe and Co too low in energy beside many of their compounds, so one that has been made can seem unstable, most of all where that element is among its competing phases.", "r²SCAN can give a metal moments that are too large, or that the real one lacks, and can choose the wrong order.", "r²SCAN's large moments on Cr made several metals' volumes over 5% too large in our tests."], "caution": "The crystal's structure or ground state is in some doubt; see the notes after the results.", "structure": {"cell": {"a": 4.832, "b": 6.831, "c": 6.81}, "sites": [["V", "4b", 0.25, 0.1248, 0], ["Cr", "4a", 0, 0, 0.3772], ["Cr", "4b", 0.25, 0.3699, 0.2592], ["Ga", "4b", 0.25, 0.2459, 0.6293]], "relaxed_in": "r²SCAN", "starting_structure": "a calculated one from the Open Quantum Materials Database"}, "values": {"anisotropy_constant_MJ_per_m3": 0.31, "anisotropy_energy_meV_per_magnetic_atom": 0.036, "easy_axis": "[−0.82 1 0]", "hard_axis": "[1 0.41 0]", "direction_is_clear_of_the_k_point_error": true, "spin_magnetisation_T": 0.1, "orbital_moments_μB": {"spins along [−0.82 1 0]": {"V": -0.021, "Cr1": -0.011, "Cr2": -0.011}, "spins along c": {"V": -0.022, "Cr1": -0.011, "Cr2": -0.012}}}, "ground_state": {"method": "r²SCAN", "program": "dft", "energy_above_hull_meV_per_atom": 59, "magnetic_order": "ferrimagnetic", "kind_of_order_is_decided_in_this_method": false}, "notes_on_the_results": {"notes": ["In the calculated order, spins are opposed in all of the Cr2–V pairs at 2.39 Å and in all of the Cr1–Cr1 pairs at 2.42 Å. An element's sites are numbered as they come in the structure. The real crystal's pattern can be another.", "Spin–orbit coupling is added to the collinear state by second variation. In r²SCAN the spin moments within atomic spheres are V −1.79; Cr1 2.75 and −2.89; Cr2 2.56; Ga −0.03 μB. The magnetic atoms are taken to be those of V, Cr1 and Cr2.", "The easiest direction is [−0.82 1 0]. Spins along c cost 0.0362 meV per magnetic atom more, and along [1 0.41 0], the hardest, 0.0715. The barrier between the first two is K = 0.309 MJ/m³, to within about 0.026 from the k-points and how they are summed. The order has less symmetry than the crystal, and these directions are for one of its domains.", "In meV per magnetic atom, the energy along c less that along [−0.82 1 0] is made of +0.0195 from spin–orbit coupling in second variation with smearing, −0.0002 from removing the smearing and +0.0168 from the dipolar fields between the atoms (without a sample's shape). Half the change in each element's spin–orbit energy is V −0.0001, Cr +0.0212, Ga −0.0015. That splits what two elements cause together equally between them, and would add up to the first part if second order were exact.", "Orbital moments are means over a site's atoms, projected on orthogonalised (Löwdin) atomic orbitals, in second variation, and positive where parallel to the atom's spin.", "The anisotropy field 2|K|/M would be 8.0 T and the hardness 6.44, but no field, magnetic hardness or energy product is given as a value where μ₀M is under 0.2 T.", "The dipolar part is summed over the spin density of the run without spin–orbit coupling. It leaves out each atom's field on itself, taking an atom to be all the points that lie nearest to it. With touching spheres as the atoms, it would be +0.0161 meV per magnetic atom, in place of +0.0168.", "In its projected form, r²SCAN sees the spin density only along the direction that is being tested, so a tilt of the spins away from that direction has no exchange field. Symmetry lets the spins cant when they lie along some of these directions. The projected form leaves out the energy of that canting, which can exceed the whole anisotropy, and reverse its sign.", "The finest k-mesh has 3,240 points. The directions' energies are summed on it by tetrahedra, which have no smearing but converge more slowly with the k-mesh. The density, the spin and orbital moments and the elements' shares have a Gaussian smearing of 0.1 eV. The PAW data and the cutoff, of 528 eV, are the defaults of the DFT code.", "The remaining notes are on the crystal's structure and ground state.", "Another structure of this formula, one built by analogy with a form of Mn₂VGa, in space group Fm-3m, lies 43 meV per atom below the crystal.", "The magnetic order is undecided, since the lowest states are too close to rank with confidence.", "In its magnetic order, a distortion strains the crystal by up to 0.6% and shifts atoms by up to 0.06 Å, which is averaged out in the structure that is given."]}, "run_times": {"this_property": ["r²SCAN single point (8 atoms, 405 k-points, spin-polarised): 55 s on 4 vCPUs (Intel Xeon).", "NumPy and SciPy, dipolar sum over the spin density: 4 s on 4 vCPUs (Intel Xeon).", "r²SCAN single point with force-theorem magnetic anisotropy, continued from the converged state (8 atoms, 405 k-points, 3,240-point k-mesh for the non-self-consistent bands, spin-polarised): 11 min on 4 vCPUs (Intel Xeon).", "Together these used 47 vCPU-minutes."]}}